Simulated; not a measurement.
{"formula": "Rb2InP2S7", "space_group": "C2/m", "property": "refractive index and optical absorption", "method": {"name": "r²SCAN+rVV10 by independent particles, moved to HSE06's gap, without excitons, local fields, phonons or spin–orbit coupling", "program": "dft", "known_error": "In our tests on 54 crystals with direct gaps over 1.2 eV, it missed the refractive index measured below the gap by 3% on average, while Abbe numbers were about a quarter too high, and absorption near the edge was often only half the measured."}, "notes": ["Local fields, which are strong in a molecule or a molecular ion, would lower the index most along its bonds, and can halve the birefringence.", "The onsets share the error of HSE06's gap. In our tests on 150 semiconductors to which it gave 1 to 4 eV, HSE06 missed the measured gap by 0.3 eV on average, and was up to about 1 eV too narrow in ionic ones.", "The remaining notes are on the crystal's structure and ground state.", "The gap in r²SCAN+rVV10 is typically 20 to 30% too narrow, by our tests."], "values": {"refractive_index_at_long_wavelengths": 2.11, "electronic_permittivity": 4.46, "refractive_index_at_589_nm": 2.2, "refractive_index_at_589_nm_by_polarisation": {"at 15° from a": 2.08, "along b": 2.25, "at 35° from c": 2.25}, "birefringence_at_long_wavelengths": 0.151, "birefringence_at_589_nm": 0.174, "abbe_number": 18, "onset_of_direct_absorption_at_1_per_μm_eV": 3.24, "onset_above_band_gap_eV": 0.29, "onset_of_direct_absorption_at_10_per_μm_eV": 4.14, "direct_absorption_at_589_nm_per_μm": 0, "efficiency_of_an_ideal_solar_cell_0.5_μm_thick_by_direct_absorption_percent": 2.4}, "structure": {"cell": {"a": 14.631, "b": 10.745, "c": 8.699, "beta": 110.15}, "sites": [["Rb", "8j", 0.1711, 0.213, 0.6605], ["In", "4g", 0, 0.3107, 0], ["P", "4i", 0.0587, 0, 0.9413], ["P", "4i", 0.3914, 0, 0.6825], ["S", "4i", 0.0008, 0, 0.6995], ["S", "4i", 0.2738, 0, 0.4804], ["S", "4i", 0.3614, 0, 0.9026], ["S", "8j", 0.0283, 0.3403, 0.3034], ["S", "8j", 0.1408, 0.1544, 0.0381]], "relaxed_in": "r²SCAN+rVV10", "starting_structure": "a guess, made by putting other elements into another crystal's structure, and relaxing or resizing it with learned potentials"}, "ground_state": {"method": "r²SCAN+rVV10", "program": "dft", "energy_above_hull_meV_per_atom": 0, "magnetic_order": "none"}, "notes_on_the_results": {"notes": ["Every transition is moved up by 0.68 eV, which makes the least direct gap 2.96 eV, as in HSE06. That is also its band gap.", "The transition across r²SCAN+rVV10's least direct gap, at Γ, is forbidden or nearly so: its Kane energy 2|p|²/m is under 0.01 eV. The first transition at that point whose mean Kane energy is 1 eV or more lies 1.12 eV higher.", "Some polarisation reaches 1 per μm at 3.13 eV, and at 3.51 eV all of them do, a spread of 0.38 eV. The first polarisation lies along b and the last at 8° from a, 90° apart.", "Up to 10 eV, the mean ε₂, smoothed by 0.1 eV, has peaks of 6.2 at 5.9 eV and 7.1 at 8.2 eV.", "Sunlight (AM1.5G) offers 2.1 mA/cm² above the band gap of 2.96 eV, of which a film 500 nm thick on a mirror, with no reflection at its front, absorbs 1.0. With only the radiative loss of a perfect absorber with that gap, a film's efficiency would be 2.4%."]}, "run_times": {"this_property": ["HSE06 single point with band energies (24 atoms, 18 k-points, bands at 7 k-points): 32 s on 32 vCPUs (Intel Xeon).", "r²SCAN+rVV10 single point with independent-particle optics (24 atoms, 30 k-points, 15-point k-mesh for the optics, 198 bands, k·p interpolation between the k-points): 66 s on 16 vCPUs (Intel Xeon).", "r²SCAN+rVV10 single point with independent-particle optics (24 atoms, 30 k-points, 1 k-point for the optics, 43 empty bands): 28 s on 16 vCPUs (Intel Xeon).", "Together these used 42 vCPU-minutes."]}}